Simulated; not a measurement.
{"formula": "AgCuS", "space_group": "Pnma", "property": "dielectric response", "method": {"name": "r²SCAN perturbation theory, at 0 K", "program": "dft", "known_error": "In our tests against measurements, in r²SCAN, electronic permittivities over 5, in transition metals' compounds, were typically 16% too high (12 crystals), and static ones under 20 in those compounds were 13% off (10, mostly measured at room temperature)."}, "notes": ["In our tests on crystals that have gaps under 1.5 eV and no Pb or Bi, the electronic permittivity was up to 40% off.", "Our six compounds of Cu had electronic permittivities 15 to 38% too high.", "The indices and the reflectance, at normal incidence, hold well below the gap and above the vibrations, and the polarisability is by Clausius and Mossotti's relation. A single permittivity is a mean over directions, and the single index and the reflectance follow from the mean electronic permittivity. The principal indices are listed lowest first, and the birefringence is their spread.", "Tensors have x along a and y in the plane of a and b, and a Born tensor is that of the atom at its site's listed position, with a row for each direction of the field.", "The listed frequencies are harmonic, at Γ and transverse, with each degenerate set given once. Stability away from Γ wasn't calculated.", "The remaining notes are on the crystal's structure and ground state.", "A measured crystal that otherwise matches it is reported with a distortion to a lower symmetry, which the calculated one lacks.", "r²SCAN puts Cu's and Ag's filled d levels too high, so such a compound's gap is typically 0.6 to 1.1 eV too narrow, and can close."], "caution": "Some of these results are doubtful; see the notes after them.", "structure": {"cell": {"a": 8.156, "b": 3.98, "c": 6.577}, "sites": [["Ag", "4c", 0.0127, 0.25, 0.1787], ["Cu", "4c", 0.24, 0.25, 0.8015], ["S", "4c", 0.2268, 0.25, 0.4519]], "relaxed_in": "r²SCAN", "starting_structure": "a measured one from the Crystallography Open Database"}, "values": {"static_permittivity": 16.0, "electronic_permittivity": 10.5, "ionic_permittivity": 5.44, "refractive_index": 3.25, "principal_refractive_indices": [2.973, 3.278, 3.474], "birefringence": 0.501, "reflectance_below_the_gap": 0.28, "electronic_polarisability_Å3_per_formula_unit": 9.7, "static_permittivity_tensor": [[11.9, 0, 0], [0, 14.1, 0], [0, 0, 21.9]], "electronic_permittivity_tensor": [[8.84, 0, 0], [0, 10.7, 0], [0, 0, 12.1]], "born_charges_e": [{"site": "Ag", "mean": 0.96, "tensor": [[1.18, 0, 0.03], [0, 0.61, 0], [-0.4, 0, 1.09]]}, {"site": "Cu", "mean": 0.71, "tensor": [[0.04, 0, -0.02], [0, 0.97, 0], [0.31, 0, 1.11]]}, {"site": "S", "mean": -1.66, "tensor": [[-1.22, 0, -0.03], [0, -1.58, 0], [-0.29, 0, -2.19]]}], "infrared_active_frequencies_cm-1": [31, 45, 59, 80, 100, 138, 142, 208, 262, 267, 288, 337], "permittivity_that_each_adds": [0.78, 2.33, 0.8, 0.02, 0.0, 0.12, 0.01, 0.24, 0.58, 0.24, 0.32, 0.0], "other_optical_frequencies_cm-1": [31, 40, 47, 48, 54, 55, 55, 57, 63, 70, 81, 100, 123, 147, 252, 256, 266, 291, 319, 325, 343], "highest_polar_longitudinal_frequency_cm-1": 337}, "ground_state": {"method": "r²SCAN", "program": "dft", "energy_above_hull_meV_per_atom": 17, "magnetic_order": "none"}, "notes_on_the_results": {"notes": ["The k-mesh may be coarse for the vibrations. It wasn't refined further, since a small error in their forces would change the static permittivity by under 4%.", "The least direct gap is only 0.65 eV in r²SCAN, whose gaps are usually too narrow, so the electronic permittivity and the figures that grow with it may be too large. In our tests r²SCAN's ε∞ was 7% above measurement in GaAs, but 29% in Cu₂O, whose band edge has d states.", "Of the 5.44 that the ions add to the mean permittivity, 2.33 comes from the vibration at 45 cm⁻¹ (kinetic energy 63% Ag, 27% Cu and 11% S), 0.80 from that at 59 cm⁻¹ (47% Ag, 33% Cu and 20% S) and 0.78 from that at 31 cm⁻¹ (95% Ag). The polar vibrations' mean frequency, weighted by what each adds and taken over inverse squares, is 49 cm⁻¹.", "The lowest optical vibration's kinetic energy is 95% Ag, and the highest one's 94% S.", "The structure's symmetry forbids piezoelectricity.", "The remaining notes are on the crystal's structure and ground state.", "The crystal's relaxation began in space group Pmc2_1 with 12 atoms in the primitive cell, and ended within 0.03 Å of the higher symmetry of space group Pnma."]}, "run_times": {"this_property": ["r²SCAN DFPT Γ-point phonons, permittivity and Born charges with their ground state (12 atoms, 200 k-points, further k-points of its own for the field's response): 2.9 min on 16 vCPUs (AMD EPYC)."]}}